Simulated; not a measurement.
{"formula": "Mn8O13F3", "space_group": "Pm", "property": "electric field gradients and quadrupole couplings", "method": {"name": "r²SCAN+U (U = 1.7 eV on Mn)", "program": "dft", "known_error": "In our tests on 74 crystals, none a known magnet or with a U, 83 quadrupole couplings lay typically 10% from the measured ones, but small ones can be far off, and in four salts with nearly degenerate d orbitals Fe's Mössbauer splittings were mostly 1.6 to 3 times too large."}, "notes": ["The gradients are for atoms at rest. Vzz is the tensor's principal value of largest size. A coupling is the size of eQVzz/h, for the isotope's tabulated quadrupole moment Q (Stone, IAEA, INDC(NDS)-0833, 2021). A site's number counts its element's sites in the structure's order.", "The gradients are those of the magnetic state, whose order, uneven filling of the orbitals or slight distortion can give a site a gradient or an asymmetry that the structure's symmetry forbids. Where it makes a site's atoms differ, the largest is given. An NQR line leaves out the hyperfine field of that order, which would split it.", "The remaining notes are on the crystal's structure and ground state.", "In our tests on oxides, the gap in r²SCAN with a U missed measured ones by 0.5 eV on average, and was about as often too wide as too narrow.", "r²SCAN+U can choose the wrong magnetic order, or give one to a crystal that really has none."], "caution": "Some of these results are doubtful; see the notes after them.", "structure": {"cell": {"a": 4.548, "b": 5.838, "c": 9.088, "beta": 94.36}, "sites": [["Mn", "1a", 0, 0, 0], ["Mn", "1a", 0.0295, 0, 0.4867], ["Mn", "1b", 0.0285, 0.5, 0.9859], ["Mn", "1b", 0.0377, 0.5, 0.4824], ["Mn", "2c", 0.4981, 0.2413, 0.2482], ["Mn", "2c", 0.5665, 0.2512, 0.7209], ["O", "1a", 0.329, 0, 0.3418], ["O", "1a", 0.6787, 0, 0.1548], ["O", "1a", 0.742, 0, 0.631], ["O", "1b", 0.3249, 0.5, 0.3424], ["O", "1b", 0.7415, 0.5, 0.6324], ["O", "2c", 0.2048, 0.2506, 0.0948], ["O", "2c", 0.2291, 0.2512, 0.5843], ["O", "2c", 0.8333, 0.2505, 0.3893], ["O", "2c", 0.8396, 0.2491, 0.8835], ["F", "1a", 0.3685, 0, 0.8198], ["F", "1b", 0.3604, 0.5, 0.8261], ["F", "1b", 0.6824, 0.5, 0.1497]], "relaxed_in": "r²SCAN+U (U = 1.7 eV on Mn)", "starting_structure": "a calculated one from the Materials Project"}, "values": {"sites": {"Mn1": {"Vzz_1e21_V_per_m2": 2.46, "asymmetry": 0.23, "Vzz_axis": "at 50° to its shortest bond (to O)", "isotope": "55Mn", "quadrupole_coupling_size_MHz": 19.6, "highest_NQR_line_MHz": 5.83}, "Mn2": {"Vzz_1e21_V_per_m2": 1.55, "asymmetry": 0.26, "Vzz_axis": "at 51° to its shortest bond (to O)", "isotope": "55Mn", "quadrupole_coupling_size_MHz": 12.4, "highest_NQR_line_MHz": 3.67}, "Mn3": {"Vzz_1e21_V_per_m2": -2.66, "asymmetry": 0.44, "Vzz_axis": "along b", "isotope": "55Mn", "quadrupole_coupling_size_MHz": 21.2, "highest_NQR_line_MHz": 6.14}, "Mn4": {"Vzz_1e21_V_per_m2": -1.17, "asymmetry": 0.61, "Vzz_axis": "along b", "isotope": "55Mn", "quadrupole_coupling_size_MHz": 9.35, "highest_NQR_line_MHz": 2.64}, "Mn5": {"Vzz_1e21_V_per_m2": 5.94, "asymmetry": 0.15, "Vzz_axis": "along its bonds to F and O", "isotope": "55Mn", "quadrupole_coupling_size_MHz": 47.4, "highest_NQR_line_MHz": 14.2}, "Mn6": {"Vzz_1e21_V_per_m2": -2.17, "asymmetry": 0.98, "isotope": "55Mn", "quadrupole_coupling_size_MHz": 17.3, "highest_NQR_line_MHz": 4.6}, "O1": {"Vzz_1e21_V_per_m2": -13.7, "asymmetry": 0.04, "isotope": "17O", "quadrupole_coupling_size_MHz": 8.45, "highest_NQR_line_MHz": 2.53}, "O2": {"Vzz_1e21_V_per_m2": -12.9, "asymmetry": 0.08, "isotope": "17O", "quadrupole_coupling_size_MHz": 7.96, "highest_NQR_line_MHz": 2.39}, "O3": {"Vzz_1e21_V_per_m2": -14.7, "asymmetry": 0.01, "isotope": "17O", "quadrupole_coupling_size_MHz": 9.13, "highest_NQR_line_MHz": 2.74}, "O4": {"Vzz_1e21_V_per_m2": -12.2, "asymmetry": 0.4, "isotope": "17O", "quadrupole_coupling_size_MHz": 7.53, "highest_NQR_line_MHz": 2.19}, "O5": {"Vzz_1e21_V_per_m2": -13.3, "asymmetry": 0.02, "isotope": "17O", "quadrupole_coupling_size_MHz": 8.22, "highest_NQR_line_MHz": 2.46}, "O6": {"Vzz_1e21_V_per_m2": -9.12, "asymmetry": 0.62, "isotope": "17O", "quadrupole_coupling_size_MHz": 5.64, "highest_NQR_line_MHz": 1.59}, "O7": {"Vzz_1e21_V_per_m2": -10.9, "asymmetry": 0.22, "isotope": "17O", "quadrupole_coupling_size_MHz": 6.76, "highest_NQR_line_MHz": 2.01}, "O8": {"Vzz_1e21_V_per_m2": -11.4, "asymmetry": 0.21, "isotope": "17O", "quadrupole_coupling_size_MHz": 7.06, "highest_NQR_line_MHz": 2.1}, "O9": {"Vzz_1e21_V_per_m2": -8.91, "asymmetry": 0.59, "isotope": "17O", "quadrupole_coupling_size_MHz": 5.51, "highest_NQR_line_MHz": 1.56}, "F1": {"Vzz_1e21_V_per_m2": -10.8, "asymmetry": 0.19}, "F2": {"Vzz_1e21_V_per_m2": -10.0, "asymmetry": 0.28}, "F3": {"Vzz_1e21_V_per_m2": -10.8, "asymmetry": 0.17}}}, "ground_state": {"method": "r²SCAN+U", "program": "dft", "energy_above_hull_meV_per_atom": 32, "magnetic_order": "antiferromagnetic"}, "notes_on_the_results": {"notes": ["By Löwdin's projections, Mn1's d orbitals hold 4.99 electrons, and dxy + dx²−y² − (dxz + dyz)/2 − dz² is +0.19, with z along the axis of Vzz; Mn3's d orbitals hold 5.00 electrons, and dxy + dx²−y² − (dxz + dyz)/2 − dz² is +0.18, with z along the axis of Vzz; Mn5's d orbitals hold 4.93 electrons, and dxy + dx²−y² − (dxz + dyz)/2 − dz² is +0.08, with z along the axis of Vzz. These counts move charge from anions to cations, so they compare only between sites with like neighbours, and to about 0.03 electron. A positive imbalance makes Vzz more positive, but uneven p orbitals, which aren't counted, often outweigh it.", "Where the asymmetry is near 1, Vzz's sign and axis say little.", "The remaining notes are on the crystal's structure and ground state.", "The electrons with a U may settle in several states, and this is the lowest that a search found in this cell."]}, "run_times": {"this_property": ["r²SCAN+U single point with electric field gradients (48 atoms, 80 k-points, spin-polarised): 3.5 min on 16 vCPUs (AMD EPYC).", "r²SCAN+U single point (48 atoms, 80 k-points, spin-polarised): 3.9 min on 16 vCPUs (AMD EPYC).", "Together these used 2.0 vCPU-hours."]}}